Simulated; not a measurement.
{"formula": "Rb3Sb2Br9", "space_group": "P-3m1", "property": "an insulator's band gap by Slater's half-occupation idea, a semilocal stand-in for GW", "method": {"name": "the DFT-1/2 method, starting from the crystal as relaxed in r²SCAN+rVV10", "program": "VASP 6.6.1; Quantum ESPRESSO 7.5 for the free atoms' tabulated potentials", "run_in": "PBEsol-1/2", "in_general": "Ferreira, Marques and Teles's method (2008) adds to PBEsol the change in an atom's potential on losing half an electron, cut off to give the widest gap. It is self-consistent, without spin–orbit coupling. Against Tran and Blaha's measured gaps (2017), ours average 0.3 eV too wide for 32 semiconductors (at worst 1.0), and too narrow for five wide-gap oxides (0.5), seven wide-gap halides (1.0), and copper(I) oxide and halides (0.9). Quantum ESPRESSO's atomic code gives that change in the potential, and VASP the levels. Our own scripts trim the change, add it to the PAW data, choose the shells and radii, and find the band edges.", "caveats": ["Its base functional and its rule for d shells were kept here partly because the alternatives overshot measured gaps further, and this crystal may have been among those compared."]}, "values": {"band_gap_in_PBEsol-1/2_in_eV": 2.82, "excess_of_the_least_direct_gap_over_the_band_gap_in_PBEsol-1/2_in_eV": 0}, "structure": {"cell": {"a": 7.736, "c": 9.597}, "sites": [["Rb", "1a", 0, 0, 0], ["Rb", "2d", "1/3", "2/3", 0.3329], ["Sb", "2d", "1/3", "2/3", 0.8072], ["Br", "3e", 0.5, 0, 0], ["Br", "6i", 0.1658, 0.8342, 0.6582]], "relaxed_in": "r²SCAN+rVV10", "starting_structure": "a calculated one from the Materials Project"}, "notes_on_the_results": {"notes": ["Band gap in PBEsol-1/2, by VASP, on the structure that r²SCAN+rVV10 gave: 2.82 eV, direct, at Γ.", "In plain PBEsol, the valence top's projection on the atoms' orbitals is 68% Br p and 31% Sb s. Half an electron was taken from each of Br 4p and Sb 5s.", "The radii were scanned on a coarser k-mesh, where plain PBEsol gives a gap of 1.71 eV. Each shell was scanned with the other kept shells corrected. With Br 4p's potential cut off at 1.52, 1.78 and 2.08 Å, the gap is 2.71, 2.82 and 2.67 eV, against 1.84 without it, so 1.76 Å was taken, at the peak of a curve through those. With Sb 5s's potential cut off at 0.83, 0.97 and 1.14 Å, the gap is 2.80, 2.82 and 2.79 eV, against 2.68 without it, so 0.96 Å was taken, at the peak of a curve through those.", "With the correction, the projection is 68% Br p and 32% Sb s at the valence top, and 62% Sb p and 20% Br p at the conduction bottom.", "Band gap in r²SCAN+rVV10 itself, by our DFT code in the ground state: 1.97 eV, direct, at Γ."]}, "run_times": {"this_calculation": ["VASP, PBEsol-1/2 ground state and band-edge search, with the coarser runs that choose the correction (14 atoms, 18 k-points): 8.1 min on 16 vCPUs (Intel Xeon)."]}}